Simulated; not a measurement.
{"film": "amorphous In–Ga oxide (In:Ga = 2:1)", "defect": "an oxygen vacancy", "method": "Plane-wave PAW DFT in VASP 6.6.1, with the potentials In_d, Ga_d_GW, Zn, O and H, at 450 eV, in a periodic amorphous cell of about 72 metal atoms, made self-consistent at the one k-point (¼, ¼, ¼). Each run begins with a rough one in PBEsol, which in a charged cell gives a BRMIX warning, as it starts from neutral atoms. Every run is a single point at a structure that r²SCAN relaxed in our DFT code, in a cell that a learned potential had quenched. A defect's structure is a minimum from a search about one site. It needn't be the lowest there, nor its charge the stable one. The cell has one defect for about 100 O, and a uniform background cancels any charge. Its O are matched to the perfect film's by the least movement, which also names any vacant site, and a distance from the defect is from the nearest of that site and its H. r²SCAN and LAK are meta-GGAs, and HSE06 is a screened hybrid. A quadrupole coupling, as NMR sees it, is C_Q = eQV_zz/h, where V_zz is the largest principal value in size of the electric field gradient at the nucleus, with the atoms at rest and no spin. η is that tensor's asymmetry, from 0 to 1, and near 1 the sign of C_Q means little. Q is 2.85783 for ²H, −25.58 for ¹⁷O, 772 for ¹¹⁵In, 107 for ⁷¹Ga and 122 for ⁶⁷Zn, in mb (Pyykkö, Mol. Phys. 116, 1328, 2018), the last good to 8%. The cores are frozen, so their polarisation is left out. The atoms described are any H, any hydroxyl's O, the nearest metal to any H on metal and, where electrons are trapped, the nearby metal or pair of metals whose spheres gain most s electrons in r²SCAN. Beside an H, those must also match the metals that hold the electrons in our DFT code. If that leaves no O or no metal, the most changed one is added, which is that within 4 Å whose 1s level the defect moves most, up or down. In, Ga and Zn count as bonded to O within 2.65, 2.35 and 2.5 Å, and to H within 2.45, 2.2 and 2.25, and H to O within 1.3.", "film's_making": "The film is modelled by 8 cubic, periodic and stoichiometric cells of 180 atoms, with no surface and no hydrogen of their own. A learned potential cooled each from a melt, at 10 K/ps from 1,900 to 700 K, at no pressure. r²SCAN relaxed the cells to zero pressure, though a cube keeps a shear stress of about 1 GPa, and aged them: it put a vacancy (neutral, and +2) or a proton at each O, or a hydride beside each metal atom, relaxed, undid that and relaxed again, and kept any form that was over 0.04 eV lower with no O–O or metal–metal bond. A wider search can still find lower ones. A sputtered or ALD film isn't made so, and its structure may differ.", "known_errors": "Against PySCF's r²SCAN with all electrons in 11 small molecules, the gradients at In, Ga and Zn were on average 10 to 12% too small with the usual potentials, and 2 to 4% with semicore ones, which free the next s and p shells. With either they were about 4% too small at O, and 3% too large at H. In four cells of amorphous InGaZnO₄, semicore potentials raised In's by 10%, Ga's by 9% and Zn's by 4%. No value here is corrected for that. In five defects' cells with the usual potentials, a cutoff of 600 eV or four k-points moved an element's in r²SCAN by under 1% on average. No larger cell was tried, and no second code has repeated a film.", "lab_check": "Against seven measured couplings of Zn, Ga and O in crystalline oxides and hydroxides, r²SCAN's median miss was 20%, which misses our bar of 15%, LAK's 20% and HSE06's 18%. r²SCAN's were 20 to 26% too small at three Ga, 43% at the one Zn, and up to 17% too large at three O. With semicore potentials, which we tried afterwards, its median miss was 18%. We found none at In or H, or in a film.", "series": "Quadrupole couplings: oxygen vacancies in amorphous In–Ga oxide (In:Ga = 2:1)", "cell": {"name": "cell 3, site 110", "atoms_with_no_defect": "In48 Ga24 O108", "side_Å": 13.19, "film's_density_g/cm³": 6.44}, "charge": "+2", "metals_about_the_vacant_site_in_the_perfect_film": "In4", "atoms_within_4_Å_of_the_defect_or_described_below,_by_their_numbers_in_this_cell,_xyz_in_Å": "the vacant site: 0.00 0.00 0.00; O 83: -1.10 1.39 -0.20; In 36: 0.03 0.48 -2.09; In 30: -0.95 -1.94 0.30; O 93: 1.86 0.36 -1.25; O 128: 1.60 0.26 1.73; In 4: -0.14 1.64 1.76; O 177: 0.98 -2.37 -0.38; In 31: 2.49 -0.98 0.21; O 127: -2.54 -0.81 0.92; O 82: -0.80 -1.60 -2.21; In 9: -3.07 0.54 -0.64; Ga 66: -0.68 3.19 -0.76; O 124: -0.32 -2.39 2.33; O 168: -2.03 0.63 -2.63; O 142: 0.79 3.25 0.54; O 126: 0.46 2.67 -2.14; O 176: -0.70 0.40 3.38; In 27: 2.29 2.55 -0.95; Ga 65: 0.68 -2.83 -2.18; In 23: 0.94 -0.83 3.52", "about_this_form": ["A wider search in r²SCAN has since found a lower form at this site and charge."], "nuclei": [{"nucleus": "¹⁷O of atom 177", "is": "the most changed O within 4 Å", "neighbours_(and_how_many_O_each_metal_has)": "Ga at 1.88 Å (4 O), In at 2.09 Å (5 O), In at 2.13 Å (5 O)", "from_the_defect_Å": 2.59, "in_the_perfect_film": "Ga at 1.87 Å (5 O), In at 2.19 Å (5 O), In at 2.19 Å (6 O)", "moved_from_there_Å": 0.33, "in_the_perfect_film_in_r²SCAN": {"C_Q_MHz": 3.57, "η": 0.54}, "C_Q_MHz": {"r²SCAN": 5.02, "LAK": 4.73, "HSE06": 5.22}, "η": {"r²SCAN": 0.21, "LAK": 0.23, "HSE06": 0.2}}, {"nucleus": "¹¹⁵In of atom 30", "is": "the most changed metal within 4 Å", "neighbours": "O at 2.04, 2.06, 2.09, 2.17 and 2.54 Å; nearest metal Ga at 3.10 Å", "from_the_defect_Å": 2.18, "in_the_perfect_film": "O at 2.09, 2.09, 2.19, 2.19 and 2.21 Å; nearest metal Ga at 3.25 Å", "moved_from_there_Å": 0.09, "in_the_perfect_film_in_r²SCAN": {"C_Q_MHz": 208, "η": 0.81}, "C_Q_MHz": {"r²SCAN": 265, "LAK": 264, "HSE06": 280}, "η": {"r²SCAN": 0.91, "LAK": 0.9, "HSE06": 0.94}}], "other_atoms_within_4_Å": {"columns": "the atom (and its neighbours), its distance from the defect in Å, C_Q in MHz in the perfect film in r²SCAN, the same here in r²SCAN, LAK and HSE06, and η here in r²SCAN", "rows": ["O 83 (In3Ga) 1.79 2.43 2.21 2.13 2.27 0.13", "In 36 (6 O) 2.15 131 -281 -281 -298 0.25", "O 93 (In3, was In3Ga) 2.27 -1.25 3.38 3.05 3.66 0.75", "O 128 (In4) 2.38 2.11 1.72 1.67 1.76 0.34", "In 4 (6 O, was 7 O) 2.41 -150 -176 -173 -188 0.52", "In 31 (5 O, was 6 O) 2.68 136 -214 -213 -225 0.90", "O 127 (In2Ga) 2.82 4.52 -5.40 -5.19 -5.55 0.95", "O 82 (In2Ga2, was InGa2) 2.85 -4.66 -2.85 -2.77 -2.89 0.92", "In 9 (6 O, was 5 O) 3.18 -161 -169 -169 -178 0.62", "Ga 66 (5 O) 3.35 -16.6 -25.7 -25.9 -26.5 0.48", "O 124 (In3Ga) 3.35 1.66 1.76 1.62 1.89 0.70", "O 168 (In3Ga) 3.38 1.61 -1.65 -1.60 -1.69 0.70", "O 142 (In3Ga) 3.39 1.03 1.04 1.00 1.11 0.40", "O 126 (In3Ga) 3.45 3.09 1.19 1.19 -1.16 0.96", "O 176 (In3) 3.47 4.82 4.41 4.04 4.71 0.61", "In 27 (6 O, was 5 O) 3.56 179 -176 -175 -187 0.53", "Ga 65 (4 O, was 5 O) 3.64 -26.7 25.8 25.8 26.6 0.76", "In 23 (6 O) 3.74 306 278 277 292 0.85"]}, "run_times": ["r²SCAN ground state, with core levels and field gradients, in VASP, 2 runs (179 to 180 atoms): 624 to 1,109 s each on 16 vCPUs (AMD EPYC).", "LAK ground state, with core levels and field gradients, in VASP (179 atoms): 828 s on 16 vCPUs (AMD EPYC).", "HSE06 ground state, with core levels and field gradients, in VASP (179 atoms): 2,951 s on 16 vCPUs (AMD EPYC)."]}